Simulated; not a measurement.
{"formula": "Re2SbO6", "space_group": "C2/c", "property": "band gap", "method": {"name": "HSE06, without phonons or spin–orbit coupling, but for the values that name the coupling", "program": "dft", "known_error": "In our tests HSE06 closed several narrow gaps, of up to 0.3 eV, and an optical one of 0.75 eV. A zero can also be false where the real crystal has a lower symmetry."}, "notes": ["The calculation keeps the crystal's symmetry, so it could miss a gap that needs orbitals or charges to order, or atoms to pair."], "values": {"band_gap_eV": 0.0, "band_gap_with_spin_orbit_eV": 0.0}, "structure": {"cell": {"a": 16.066, "b": 4.941, "c": 5.485, "beta": 91.81}, "sites": [["Re", "8f", 0.1816, 0.2331, 0.3905], ["Sb", "4e", 0, 0.696, 0.25], ["O", "8f", 0.0693, 0.4114, 0.4254], ["O", "8f", 0.141, 0.0292, 0.1133], ["O", "8f", 0.2152, 0.4763, 0.6721]], "relaxed_in": "r²SCAN", "starting_structure": "a calculated one from the Materials Project"}, "ground_state": {"method": "r²SCAN", "program": "dft", "energy_above_hull_meV_per_atom": 0, "band_gap_eV": 0.0, "band_gap_with_spin_orbit_eV": 0.0, "magnetic_order": "none"}, "notes_on_the_results": {"notes": ["The valence and conduction bands overlap, by at least 0.68 eV.", "When HSE06 is made self-consistent with spin–orbit coupling, any gap is still under 0.05 eV."]}, "run_times": {"this_property": ["HSE06 single point with band energies (18 atoms, 72 k-points, bands at 11 k-points): 4.9 min on 16 vCPUs (AMD EPYC).", "HSE06 single point (18 atoms, 72 k-points): 89 s on 16 vCPUs (AMD EPYC).", "HSE06+SOC single point with band energies (18 atoms, 72 k-points, bands at 5 k-points): 16 min on 32 vCPUs (AMD EPYC).", "Together these used 10 vCPU-hours."]}}